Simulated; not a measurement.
{"formula": "La2Au3Zn4Sn", "space_group": "P-4m2", "property": "relaxed structure and formation energy", "method": {"name": "r²SCAN", "program": "our DFT code", "known_error": "On alloys and other crystals with few anions or none in our tests, it missed measured formation enthalpies by 0.05 eV per atom and volumes by 1.5% on average. Its competing phases and elements may have used any of our builds. Put on one zero, their energies agreed within 0.13 meV per atom in nine of ten, but about one magnetic run in fifty ended in another state."}, "notes": ["A learned potential took the relaxation's first steps, and DFT finished it. No distortion of lower symmetry was looked for, except any that an order of spins or orbitals brings, so the crystal may be unstable against one.", "The values with spin–orbit coupling rest on a further run, with no atom moved. All the others leave it out. In our tests on six compounds, our DFT code and VASP differed by 0.01 eV per atom on average in the coupling's effect on the formation energy.", "The hull is built from a list of measured and predicted phases of these elements, in the same method. Most of those were relaxed by a learned potential and then loosely by DFT, which in a few left the potential's cell as it was.", "In our tests the cohesive energies of 22 transition metals missed by 0.4 eV per atom on average, and a compound carries its elements' errors in proportion.", "The states at the Fermi level are averaged over about 0.1 eV.", "A label such as Au1 counts that element's sites, in the structure's order.", "Our list of phases has no other structure of this formula, so none was compared.", "r²SCAN puts grey tin, the reference for Sn, about 0.1 eV per atom too far below white tin, the metal (against the real difference in Mehl et al., arXiv:2010.07168). So a metal's formation energy can be about 0.1 eV too high for each Sn atom, as our fit to measured intermetallics also finds, with a wide scatter. That changes its energy above the hull only where elemental Sn is a competing phase."], "structure": {"cell": {"a": 4.397, "c": 10.928}, "sites": [["La", "2g", 0, 0.5, 0.2572], ["Au", "1a", 0, 0, 0], ["Au", "2g", 0, 0.5, 0.628], ["Zn", "1c", 0.5, 0.5, 0.5], ["Zn", "1d", 0, 0, 0.5], ["Zn", "2g", 0, 0.5, 0.8586], ["Sn", "1b", 0.5, 0.5, 0]], "relaxed_in": "r²SCAN", "before_relaxation": {"source": "a calculated one from the Alexandria database", "space_group": "P-4m2", "cell": {"a": 4.369, "c": 11.342}, "sites": [["La", "2g", 0, 0.5, 0.2558], ["Au", "1a", 0, 0, 0], ["Au", "2g", 0, 0.5, 0.6333], ["Zn", "1c", 0.5, 0.5, 0.5], ["Zn", "1d", 0, 0, 0.5], ["Zn", "2g", 0, 0.5, 0.8577], ["Sn", "1b", 0.5, 0.5, 0]]}}, "values": {"formation_energy_eV_per_atom": -0.593, "energy_above_hull_meV_per_atom": 38, "cohesive_energy_eV_per_atom": 3.32, "band_gap_eV": 0.0, "states_at_fermi_level_per_eV_per_atom": 0.63, "unenhanced_sommerfeld_coefficient_mJ_per_K2_per_mol_of_atoms": 1.48, "density_g_per_cm3": 9.82, "volume_Å3_per_atom": 21.13, "magnetic_order": "none", "formation_energy_with_spin_orbit_eV_per_atom": -0.612, "band_gap_with_spin_orbit_eV": 0.0, "states_at_fermi_level_with_spin_orbit_per_eV_per_atom": 0.59, "dimensions_of_bonding": 3, "is_polar": false, "nearest_neighbours_Å": {"Au–Zn": 2.52, "Zn–Sn": 2.69, "La–Au": 3.35}, "neighbours": {"La": "6 Au (4 at 3.35 and 2 at 3.57 Å), 8 Zn (4 at 3.36 and 4 at 3.45 Å) and 2 Sn at 3.57 Å", "Au1": "4 Zn at 2.69 Å, 4 Sn at 3.11 Å and 4 La at 3.57 Å [distorted cuboctahedron]", "Au2": "5 Zn (1 at 2.52 and 4 at 2.61 Å) and 4 La at 3.35 Å", "Zn1 and Zn2": "4 Au at 2.61 Å, 4 Zn at 3.11 Å and 4 La at 3.45 Å [distorted cuboctahedron]", "Zn3": "3 Au (1 at 2.52 and 2 at 2.69 Å), 2 Sn at 2.69 Å and 4 La at 3.36 Å", "Sn": "4 Zn at 2.69 Å, 4 Au at 3.11 Å and 4 La at 3.57 Å [distorted cuboctahedron]"}, "lowest_mixture_of_other_formulas": [{"formula": "LaAu2Zn2", "space_group": "I4/mmm", "share_of_atoms": 0.357, "formation_energy_eV_per_atom": -0.622, "structure_is_from": "OQMD"}, {"formula": "LaAu2Zn9", "space_group": "I4_1/amd", "share_of_atoms": 0.343, "formation_energy_eV_per_atom": -0.356, "structure_is_from": "Alexandria"}, {"formula": "LaAuSn", "space_group": "P6_3mc", "share_of_atoms": 0.3, "formation_energy_eV_per_atom": -0.956, "structure_is_from": "the Materials Project"}], "energy_above_that_mixture_meV_per_atom": 38}, "notes_on_the_results": {"notes": ["The formation energy is relative to double hcp La, fcc Au, hcp Zn and grey Sn.", "No lower state came from starting with parallel or opposed spins."]}, "run_times": {"relaxation_and_ground_state": ["The learned potential PET-MAD, first guess at the structure, which DFT may not use (10 atoms): 17 s on 4 vCPUs (AMD EPYC).", "Our DFT code, r²SCAN single point, 9 runs: from 14 s (10 atoms, 144 k-points, light settings) to 55 s (20 atoms, 72 k-points, spin-polarised, light settings) on 4 vCPUs (AMD EPYC), summing to 4.5 min.", "Our DFT code, r²SCAN single point, 2 runs (20 atoms, 72 k-points, spin-polarised, light settings): 21 to 27 s each on 16 vCPUs (AMD EPYC).", "Our DFT code, r²SCAN relaxation, 2 runs (10 atoms): 12 s (384 k-points, 5 steps) and 18 s (196 k-points, 7 steps) on 16 vCPUs (AMD EPYC).", "Our DFT code, r²SCAN single point with band energies (10 atoms, 200 k-points, bands at 121 k-points): 16 s on 16 vCPUs (AMD EPYC).", "Our DFT code, r²SCAN single point with density of states (10 atoms, 147 k-points, 1,176-point k-mesh for the density of states): 16 s on 16 vCPUs (AMD EPYC).", "Our DFT code, r²SCAN+SOC single point with density of states (10 atoms, 147 k-points, 1,176-point k-mesh for the density of states): 39 s on 16 vCPUs (AMD EPYC).", "Together these used 59 vCPU-minutes."]}}